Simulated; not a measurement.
{"formula": "LaScGe", "space_group": "I4/mmm", "property": "Raman spectrum", "method": {"name": "harmonic modes at Γ, from force constants by displacements in r²SCAN", "program": "The DFT code, with our own scripts for the modes and their symmetries", "known_error": "In our tests on 8 metals, half of 23 measured Raman lines were met within 2.1%, but three were 13 to 15% off."}, "notes": ["Only a few kinds of bond are examined in naming a mode's motion, so it may also stretch others.", "The lines' areas aren't calculated.", "Scattering by magnons is left out.", "The k-points can move a metal's low modes far: in our tests a denser mesh raised one by half in one metal, and made a large imaginary one real in another.", "The remaining notes are on the crystal's structure and ground state.", "r²SCAN can give a metal moments that are too large, or that the real one lacks, and can choose the wrong order."], "caution": "Some of these results are doubtful; see the notes after them.", "values": {"lines_allowed_by_symmetry": 4, "strongest_line_cm-1": null, "strongest_line_percent_of_area": null, "strongest_line_efficiency_1e-9_per_cm_per_sr": null, "total_efficiency_1e-9_per_cm_per_sr": null, "lines": [{"frequency_cm-1": 82, "symmetry": "Eg", "kinetic_energy_and_motion": "La 72%, Ge 28%"}, {"frequency_cm-1": 111, "symmetry": "A1g", "kinetic_energy_and_motion": "La 100%"}, {"frequency_cm-1": 143, "symmetry": "Eg", "kinetic_energy_and_motion": "Ge 72%, La 28%"}, {"frequency_cm-1": 158, "symmetry": "A1g", "kinetic_energy_and_motion": "Ge 100%; stretches Sc–Ge"}], "optical_modes_by_where_symmetry_allows_them": {"Raman": "2A1g + 2Eg", "infrared": "2A2u + 3Eu", "neither Raman nor infrared": "B2u"}}, "structure": {"cell": {"a": 4.371, "c": 16.376}, "sites": [["La", "4e", 0, 0, 0.1771], ["Sc", "4c", 0, 0.5, 0], ["Ge", "4e", 0, 0, 0.382]], "relaxed_in": "r²SCAN", "starting_structure": "a calculated one from the Materials Project"}, "ground_state": {"method": "r²SCAN", "program": "dft", "energy_above_hull_meV_per_atom": 0, "magnetic_order": "ferromagnetic"}, "notes_on_the_results": {"notes": ["In r²SCAN the crystal has no gap, so any laser would be in resonance.", "A separate calculation of its harmonic spectrum, by frozen waves, found no imaginary mode at its own wavevectors."]}, "run_times": {"this_property": ["r²SCAN finite-difference Γ-point phonons with their ground state (6 atoms, 576 k-points, spin-polarised): 3.1 min on 16 vCPUs (AMD EPYC)."]}}